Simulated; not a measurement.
{"formula": "NiPaIrO6", "space_group": "P4_2nm", "property": "relaxed structure and formation energy", "method": {"name": "r²SCAN+U (U = 2.4 eV on Ni)", "program": "The DFT code, and the DFT code for spin–orbit coupling, in r²SCAN's locally collinear form", "known_error": "On oxides and halides with a U in our tests, it missed measured formation enthalpies by 0.03 eV per atom and volumes by 1% on average."}, "notes": ["A learned potential took the relaxation's first steps, and DFT finished it. No distortion of lower symmetry was looked for, except any that an order of spins or orbitals brings, so the crystal may be unstable against one.", "The values with spin–orbit coupling rest on a further run, with no atom moved and the spins started along c. All the others leave it out. With Pa to Cm we haven't tested the coupling's effect on the formation energy against measurement, and it can differ much between functionals and between programs.", "The hull is built from a list of measured and predicted phases of these elements, in the same method. Most of those were relaxed by a learned potential and then loosely by DFT, which in a few left the potential's cell as it was.", "The energies of the metals with a U, and of O₂, F₂ and Cl₂, each have a shift that is fitted to measured formation enthalpies.", "A label such as O1 counts that element's sites, in the structure's order.", "Our list of phases has no other structure of this formula, so none was compared.", "Few compounds of Pa have been made, so a missing competing phase is likelier than usual.", "Protactinium has no stable isotope, so this crystal is radioactive.", "Its gap is called direct or indirect in the zone of the magnetic cell, which is twice as large as the crystal's primitive cell and folds its bands.", "The magnetic orders were compared without spin–orbit coupling, which is strong on Ir, and can change which is lowest.", "r²SCAN+U can choose the wrong magnetic order, or give one to a crystal that really has none."], "caution": "Some of these results are doubtful; see the notes after them.", "structure": {"cell": {"a": 4.785, "c": 9.561}, "sites": [["Ni", "2a", 0, 0, 0], ["Pa", "2a", 0, 0, 0.3338], ["Ir", "2a", 0, 0, 0.6635], ["O", "4c", 0.1825, 0.1825, 0.8262], ["O", "4c", 0.2, 0.2, 0.5093], ["O", "4c", 0.2167, 0.2167, 0.1614]], "relaxed_in": "r²SCAN+U (U = 2.4 eV on Ni)", "before_relaxation": {"source": "a calculated one from the Alexandria database", "space_group": "P4_2nm", "cell": {"a": 4.846, "c": 9.618}, "sites": [["Ni", "2a", 0, 0, 0], ["Pa", "2a", 0, 0, 0.333], ["Ir", "2a", 0, 0, 0.6643], ["O", "4c", 0.1834, 0.1834, 0.825], ["O", "4c", 0.1985, 0.1985, 0.5081], ["O", "4c", 0.2152, 0.2152, 0.1618]]}}, "values": {"formation_energy_eV_per_atom": -2.104, "energy_above_hull_meV_per_atom": 97, "band_gap_eV": 0.57, "gap_is_direct": false, "least_direct_gap_eV": 0.6, "density_g_per_cm3": 8.77, "volume_Å3_per_atom": 12.16, "magnetic_order": "antiferromagnetic", "kind_of_order_is_decided_in_this_method": true, "net_moment_μB_per_formula_unit": 0.0, "formation_energy_with_spin_orbit_eV_per_atom": -2.131, "band_gap_with_spin_orbit_eV": 0.51, "dimensions_of_bonding": 3, "is_polar": true, "nearest_neighbours_Å": {"Ir–O": 1.92, "Ni–O": 2.03, "Pa–O": 2.15}, "neighbours": {"Ni": "6 O (2 at 2.03, 2 at 2.07 and 2 at 2.13 Å) [NiO₆ octahedron, angles 73 to 100°]", "Pa": "6 O (2 at 2.15, 2 at 2.16 and 2 at 2.21 Å) [PaO₆ octahedron, angles 78 to 99°]", "Ir": "6 O (2 at 1.92, 2 at 1.99 and 2 at 2.00 Å) [IrO₆ octahedron, angles 77 to 99°]", "O1": "1 Ir at 1.99 Å, 1 Ni at 2.07 Å and 1 Pa at 2.15 Å", "O2": "1 Ir at 2.00 Å, 1 Ni at 2.03 Å and 1 Pa at 2.16 Å", "O3": "1 Ir at 1.92 Å, 1 Ni at 2.13 Å and 1 Pa at 2.21 Å"}, "shortest_distances_of_other_pairs_Å": {"Pa–Ir": 3.15, "Ni–Pa": 3.19, "Ni–Ir": 3.22}, "lowest_mixture_of_other_formulas": [{"formula": "NiIr2O6", "space_group": "P4_2/mnm", "share_of_atoms": 0.5, "formation_energy_eV_per_atom": -1.053, "structure_is_by_analogy": true}, {"formula": "Pa2O5", "space_group": "R-3m", "share_of_atoms": 0.389, "formation_energy_eV_per_atom": -3.954, "structure_is_from": "our own calculations"}, {"formula": "NiO", "space_group": "Fm-3m", "share_of_atoms": 0.111, "formation_energy_eV_per_atom": -1.234, "structure_is_from": "the Materials Project"}], "energy_above_that_mixture_meV_per_atom": 97}, "notes_on_the_results": {"notes": ["Through its 6 O, Ni shares edges with 1 Pa and 1 Ir, and corners with 4 Pa and 4 Ir. Through its 6 O, Pa shares edges with 1 Ni and 1 Ir, and corners with 4 Ni and 4 Ir. Through its 6 O, Ir shares edges with 1 Ni and 1 Pa, and corners with 4 Ni and 4 Pa.", "The formation energy is relative to Ni's fitted energy, tetragonal Pa, fcc Ir and O₂'s fitted energy.", "Occupations of the d shells' natural orbitals, out of 1 for each spin, with U = 2.4 eV on Ni: Ni, majority 1.00, 0.99 × 3, 0.98 and minority 0.99 × 3, 0.16, 0.14.", "Spin–orbit coupling changes the gap by at most a third, and on average narrows the direct gaps by under a third of the least one, so the bands are taken not to be inverted by it.", "The crystal has moments on Ir, which has no U, and in our tests on such compounds the gap in r²SCAN+U was typically a third of HSE06's.", "That build's U acts on slightly different orbitals, and its runs started from the ground state's moments, but not from its filling of the orbitals. The two runs' gaps are 0.51 eV with the coupling and 0.60 eV without it. The gap with the coupling is given as it stands, so its difference from the ground state's own gap includes the change of PAW data.", "With spin–orbit coupling, Ir's spin density can point many ways within each atom, and r²SCAN has no unique form for that. The run with it takes the locally collinear form, which follows the spin's direction at each point. The gap and Ir's spin can depend strongly on that choice, and on the code. The projected form, which is the DFT code's default and takes only the spin along one axis, tends to give narrower gaps, and the multicollinear form wider ones. None is known to be the most accurate. We haven't tested this form's energies or densities of states against another code."]}, "run_times": {"relaxation_and_ground_state": ["The learned potential PET-OMat, first guess at the structure, which DFT may not use (18 atoms): 13 s on 4 vCPUs (AMD EPYC).", "r²SCAN+U single point, 14 runs: from 11 s (18 atoms, 64 k-points, light settings) to 58 s (18 atoms, 192 k-points, spin-polarised) on 4 vCPUs (AMD EPYC), summing to 6.4 min.", "r²SCAN+U single point, 9 runs (spin-polarised): from 15 s (36 atoms, 32 k-points, light settings) to 31 s (18 atoms, 200 k-points) on 16 vCPUs, summing to 3.4 min.", "r²SCAN+U search for the lowest filling of the orbitals (18 atoms, 18 k-points, spin-polarised, light settings): 32 s on 4 vCPUs (AMD EPYC).", "r²SCAN+U relaxation, 5 runs (spin-polarised): from 48 s (18 atoms, 100 k-points, 7 steps) to 5.8 min (36 atoms, 75 k-points, 7 steps) on 16 vCPUs, summing to 10 min.", "r²SCAN+U single point with band energies, 2 runs (36 atoms, 100 k-points, spin-polarised): 53 s (bands at 31 k-points) and 63 s (bands at 35 k-points) on 16 vCPUs (AMD EPYC).", "r²SCAN+U single point with band energies (36 atoms, 32 k-points, bands at 9 k-points, spin-polarised): 27 s on 16 vCPUs (Intel Xeon).", "r²SCAN+U+SOC single point with band energies (36 atoms, 32 k-points, bands at 9 k-points, with a search for the band edges over many further k-points): 94 s on 16 vCPUs (Intel Xeon).", "Together these used 5.2 vCPU-hours."]}}